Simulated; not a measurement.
{"formula": "Sr3Ga2Si4", "space_group": "C2/m", "property": "plasma frequency and Fermi velocity", "method": {"name": "r²SCAN", "program": "The DFT code and BoltzTraP2 26.3.1", "known_error": "In our tests on 28 metals, its plasma frequencies missed the measured ones by 13% in the median and were mostly too high, most of all in the magnets Fe and FeSn, at 1.7 and 2.6 times the measured."}, "notes": ["BoltzTraP2 interpolated the bands from 1990 irreducible k-points. The sums over the Fermi surface are at 300 K, without spin–orbit coupling. The plasma frequency is Drude's, unscreened. All electrons are taken to have one mean free path λ, which isn't calculated. Correlations that make electrons heavier are left out."], "caution": "Some of these results are doubtful; see the notes after them.", "structure": {"cell": {"a": 12.399, "b": 4.102, "c": 8.802, "beta": 108.84}, "sites": [["Sr", "2a", 0, 0, 0], ["Sr", "4i", 0.3937, 0, 0.3175], ["Ga", "4i", 0.2984, 0, 0.6663], ["Si", "4i", 0.1133, 0, 0.3925], ["Si", "4i", 0.2831, 0, 0.9494]], "relaxed_in": "r²SCAN", "starting_structure": "a calculated one from the Alexandria database"}, "values": {"plasma_frequency_eV": 1.35, "rms_fermi_velocity_1e5_m_per_s": 3.88, "resistivity_times_mean_free_path_1e-16_ohm_m2": 115, "lowest_plasma_frequency_eV": 0.92, "highest_plasma_frequency_eV": 1.55, "resistivity_times_mean_free_path_along_best_axis_1e-16_ohm_m2": 87.3, "resistivity_times_mean_free_path_along_worst_axis_1e-16_ohm_m2": 207}, "ground_state": {"method": "r²SCAN", "program": "dft", "energy_above_hull_meV_per_atom": 76, "magnetic_order": "none"}, "notes_on_the_results": {"notes": ["The plasma frequency is 1.55 eV at 12° from [10−1], 1.49 along b and 0.92 at 8° from [101], with a root mean square of 1.35. On their own k-mesh, these sums have 0.11 states per eV and atom at the Fermi level.", "The resistivity times λ is 87.3 × 10⁻¹⁶ Ω m² at 12° from [10−1], 101 along b and 207 at 8° from [101], with a harmonic mean of 115.", "In this method it has few carriers, whose number rests on a slight overlap of the bands, so these figures are only rough."]}, "run_times": {"this_property": ["r²SCAN single point with band energies, 7 runs (9 atoms, 225 k-points): from 8 s (bands at 111 k-points) to 30 s (bands at 1,990 k-points) on 16 vCPUs (AMD EPYC), summing to 1.9 min.", "BoltzTraP2, band interpolation and Boltzmann transport, 4 runs (9 atoms, 5 bands): from 3 s (111 irreducible k-points) to 18 s (1,990 irreducible k-points) on 4 vCPUs (AMD EPYC), summing to 30 s.", "Together these used 32 vCPU-minutes."]}}